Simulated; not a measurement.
{"formula": "SrRu3Sn6", "space_group": "Cmcm", "property": "Mössbauer parameters", "of": {"nucleus": "99Ru"}, "method": {"name": "r²SCAN", "program": "dft", "known_error": "In our tests its isomer shifts missed 11 measured ones by 0.06 mm/s on average, of a range of 1.9."}, "notes": ["The parameters are for atoms at rest. Velocities are for the γ ray of 89.4 keV. The coupling is eQVzz, for the excited level's tabulated quadrupole moment Q of +231 mb (Stone, IAEA, INDC(NDS)-0833, 2021). A site's number counts its element's sites in the structure's order.", "The isomer shift is against Ru metal, from the density at the nucleus by a straight line that is fitted to the measured shifts of 11 sites. Four of those are complex ions, which we calculated in salts of our own choice. We haven't compared this nucleus's calculated couplings with measured ones.", "Spin–orbit coupling is left out, which can move the gradients at and beside Sn. In our tests it moved some heavy elements' by next to nothing, and Bi's in Bi₂Se₃ by over half."], "structure": {"cell": {"a": 8.077, "b": 26.203, "c": 4.413}, "sites": [["Sr", "4c", 0, 0.0913, 0.25], ["Ru", "4c", 0, 0.537, 0.25], ["Ru", "8g", 0.1887, 0.716, 0.25], ["Sn", "4c", 0, 0.2519, 0.25], ["Sn", "4c", 0, 0.6346, 0.25], ["Sn", "8g", 0.1885, 0.8246, 0.25], ["Sn", "8g", 0.197, 0.4523, 0.25]], "relaxed_in": "r²SCAN", "starting_structure": "a guess, made by putting other elements into another crystal's structure, and relaxing or resizing it with learned potentials"}, "values": {"sites": {"Ru1": {"isomer_shift_mm_per_s": -0.52, "quadrupole_coupling_mm_per_s": 0.2, "Vzz_1e21_V_per_m2": 2.6, "asymmetry": 0.34, "Vzz_axis": "along a"}, "Ru2": {"isomer_shift_mm_per_s": -0.62, "quadrupole_coupling_mm_per_s": -0.38, "Vzz_1e21_V_per_m2": -4.85, "asymmetry": 0.08, "Vzz_axis": "towards a neighbouring Sn"}}, "mean_isomer_shift_mm_per_s": -0.59}, "ground_state": {"method": "r²SCAN", "program": "dft", "energy_above_hull_meV_per_atom": 4, "magnetic_order": "none"}, "notes_on_the_results": {"notes": ["By Löwdin's projections, Ru1's d orbitals hold 7.59 electrons, and dxy + dx²−y² − (dxz + dyz)/2 − dz² is −0.23, with z along the axis of Vzz; Ru2's d orbitals hold 7.62 electrons, and dxy + dx²−y² − (dxz + dyz)/2 − dz² is −0.05, with z along the axis of Vzz. These counts move charge from anions to cations, so they compare only between sites with like neighbours, and to about 0.03 electron. A positive imbalance makes Vzz more positive, but uneven p orbitals, which aren't counted, often outweigh it."]}, "run_times": {"this_property": ["r²SCAN single point with electric field gradients, 2 runs (20 atoms): 34 s (192 k-points) and 58 s (440 k-points) on 16 vCPUs (Intel Xeon).", "r²SCAN single point (20 atoms, 192 k-points): 73 s on 16 vCPUs (Intel Xeon).", "Together these used 44 vCPU-minutes."]}}